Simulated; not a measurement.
{"material": "amorphous SiO₂/largely crystalline HfO₂ with an oxide layer of 50% Be and 50% P, at 3.6×10¹⁴ cations/cm²", "family": "thinner and thicker dipole layers between amorphous silica and largely crystalline hafnia", "design": {"dopant": "P", "codopant": "Be", "share": 50, "cations": 4}, "added_cations_1e14_per_cm2": {"Be": 1.81, "P": 1.81}, "method": "Learned potentials made this structure. NEP89 quenched the two films, and PET-MAD relaxed them, and then, with every mass set to 25 u, melted the middle of the stack at 5000 K, held it at 3200 K for 4.5 ps, cooled it to 1400 K in 9 ps and then to 100 K, and relaxed it. r²SCAN at 500 eV (PAW, Γ point, dipole correction) then relaxed it for up to 12 steps, towards 0.12 eV/Å. Atoms tagged 0 stayed where the potentials put them, and those tagged 2 moved as one body. The undoped stacks' and crystalline oxides' values were calculated beforehand in the DFT code, with the same PAW files. A threshold shift is the vacuum step of a blank, which is the same stack with a layer of HfO₂, less this stack's. In trials with P alone, at eight cations a cell, no chain of bonds joined the silica to the hafnia in 3 of 16 cells. The shift of such a cell is that of two separate faces with the oxide between them, and not of a bonded gate stack. The blank's layer has as many cations as this one. What HSE06 adds to the blank is taken from a blank with eight. No cell was tested for whether bonds still join the silica to the hafnia.", "check_against_measurements": "At this dose the method failed its check. With La, Al and Y, mean shifts from the blank were 0.165 V off, where predicting no shift gives 0.166, though the three came out in the measured order. From the stack with no layer, which wasn't the check's zero, they were 0.05 V off. The measured values were interpolated or scaled from other doses, and the other elements and quantities are unchecked at this one. No measured shift was compared for Be. No measured shift was compared for P.", "limits": "There is no silicon channel, gate metal or fixed charge, and the layer was put at the interface by hand. The potentials have no explicit long-range electrostatics. PET-MAD's energies favour large dipoles more than r²SCAN's do, so it probably exaggerates differences between layers. The slab's free faces can set its gap. The melt's height is fixed by an assumed volume for each oxide, which the added thickness mostly repeats.", "note": "This is one small glass. Its step scatters from glass to glass by 0.6 to 1.2 V, depending on the layer, so only the mean of many is a prediction. A state's shares are as the DFT code divides it among the atoms, and another division would give other shares.", "zero_of_the_shifts": "The blank only adds HfO₂ to HfO₂, which should shift nothing, yet its vacuum step lies 0.21 ± 0.05 V from that of the stack with no layer, for an unknown cause. So the zero of these shifts is unsure by about that much, and those from the blank were mostly more negative than the measured ones. This layer's mean shift is negative from the blank and positive from the stack with no layer, so the calculation doesn't show which way it moves a threshold.", "threshold_shift_of_all_cells_V": {"mean": -0.17, "standard_error": 0.089, "cells": 127, "mean_from_the_stack_with_no_layer": 0.041}, "r2SCAN": {"vacuum_step_hafnia_less_silica_eV": 1.977, "slab_gap_eV": 2.06, "highest_filled_state_shares": {"O": 0.95, "Si": 0.0, "Hf": 0.05, "Be": 0.0, "P": 0.0}, "lowest_empty_state_shares": {"O": 0.66, "Si": 0.34, "Hf": 0.0, "Be": 0.0, "P": 0.0}, "threshold_shift_V": -3.29, "largest_force_left_eV_per_angstrom": 0.129, "dopants": {"Be": {"effective_coordination_number": 3.38, "oxygen_bond_angstrom": 1.629, "share_of_its_oxygens_on_Si": 0.12, "share_of_its_oxygens_on_Hf": 0.88}, "P": {"effective_coordination_number": 3.87, "oxygen_bond_angstrom": 1.534, "share_of_its_oxygens_on_Si": 0.62, "share_of_its_oxygens_on_Hf": 0.25}}, "Si_O_Si_bridges": 43, "oxygens_on_one_Si": 9, "O_O_bonds": 0}, "structure_from_the_learned_potentials": {"cell_angstrom": [10.5, 10.5, 28.0], "elements": "O Si O Si O O O Si Si Si Si O O O O O O O Si O O O O O O O O Si Si O O O Si Si Si Si O O O O O Si O Si Si O O Si O O O Si Si Si O O Si O O O O O O O O O O Si Si O O Si O O O O Hf O Hf O Hf O O O O O O O Hf O O O O Hf O Hf Hf Hf Hf Hf O O O O O O O O Hf Hf O O O O O O O O Hf Hf O O Hf O Hf O O Hf O Hf O Hf O O Hf O Hf O Hf Hf O Hf O O Be P O O Be O P O O O O", "tags": "11100011011101111000110011011101001011001111000111100000000100000100000112211211111112122112122122112222121111211122211212222222211211212212112211111111111", "positions_angstrom": [[8.668, 5.018, 12.564], [3.015, 2.75, 13.958], [4.228, 3.859, 14.083], [8.991, 2.382, 6.487], [5.299, 9.043, 7.387], [9.316, 6.219, 5.401], [3.717, 1.309, 13.81], [9.201, 1.526, 11.595], [4.609, 7.704, 7.969], [0.789, 5.656, 10.31], [5.362, 4.541, 13.219], [2.135, 9.473, 10.015], [9.418, 9.768, 7.749], [0.07, 2.384, 11.252], [7.102, 5.348, 9.899], [1.81, 6.798, 9.781], [4.41, 5.024, 9.684], [3.86, 3.095, 8.275], [1.38, 1.75, 6.846], [6.755, 5.609, 5.394], [2.276, 3.289, 12.543], [4.3, 7.864, 9.527], [10.026, 8.776, 5.4], [5.055, 3.831, 6.135], [5.588, 4.042, 11.705], [6.19, 2.886, 9.489], [8.08, 2.36, 7.841], [2.846, 8.005, 10.246], [9.771, 6.258, 12.795], [9.07, 7.587, 12.138], [10.437, 7.407, 7.599], [8.28, 1.482, 10.289], [5.292, 5.45, 6.067], [2.692, 6.386, 6.418], [2.488, 0.507, 9.461], [8.342, 5.941, 9.027], [3.339, 7.564, 11.71], [9.845, 5.551, 9.616], [0.071, 2.704, 6.76], [8.96, 0.892, 5.783], [1.802, 4.184, 9.998], [1.633, 2.761, 11.213], [0.549, 5.719, 11.876], [10.027, 8.918, 11.778], [9.948, 10.167, 6.251], [8.339, 5.241, 7.586], [8.464, 3.611, 5.568], [7.275, 1.739, 9.069], [9.476, 10.486, 12.011], [0.74, 8.677, 12.793], [4.977, 6.154, 13.09], [4.161, 2.634, 6.753], [5.199, 0.071, 7.901], [8.218, 5.172, 5.967], [0.951, 0.298, 6.248], [2.693, 2.35, 6.081], [10.4, 7.28, 5.968], [2.547, 5.174, 7.511], [3.906, 0.121, 8.88], [10.142, 8.749, 10.107], [8.208, 7.57, 8.868], [5.4, 6.366, 7.434], [3.919, 6.022, 5.384], [6.625, 0.3, 8.609], [1.715, 1.569, 8.41], [2.514, 1.512, 10.725], [4.995, 1.237, 6.775], [9.597, 8.398, 8.599], [3.162, 4.442, 8.839], [3.12, 7.67, 7.312], [1.366, 6.71, 5.567], [5.856, 4.331, 10.152], [5.902, 4.271, 17.249], [1.869, 9.766, 22.612], [1.87, 6.269, 22.616], [1.935, 2.81, 15.098], [4.363, 4.588, 18.545], [1.868, 2.766, 22.612], [4.198, 0.787, 18.454], [0.072, 8.45, 16.594], [1.44, 10.046, 17.242], [0.351, 6.639, 18.894], [7.831, 2.35, 18.122], [2.293, 7.155, 16.296], [5.109, 2.691, 19.007], [4.274, 4.519, 20.602], [2.808, 9.485, 18.677], [9.524, 4.524, 20.601], [3.02, 8.017, 22.188], [0.239, 4.648, 16.542], [3.156, 6.348, 18.65], [9.528, 8.016, 20.603], [0.167, 9.854, 18.937], [3.017, 1.017, 22.185], [6.795, 1.019, 20.799], [9.509, 8.15, 18.413], [0.434, 9.767, 21.082], [5.685, 6.268, 21.087], [1.533, 5.879, 17.544], [4.254, 8.042, 18.397], [9.521, 1.023, 20.6], [1.549, 4.519, 20.798], [9.561, 9.771, 22.55], [9.559, 2.771, 22.552], [5.533, 6.257, 18.981], [9.562, 6.268, 22.558], [9.224, 3.74, 14.651], [8.136, 6.812, 18.524], [1.15, 7.946, 14.855], [9.293, 1.187, 18.489], [6.799, 4.52, 20.796], [2.599, 4.077, 17.676], [4.263, 9.73, 16.768], [4.363, 8.468, 13.711], [4.271, 1.018, 20.602], [7.122, 6.268, 22.615], [4.312, 9.769, 22.56], [0.026, 1.026, 16.812], [6.927, 6.084, 17.235], [8.266, 1.019, 22.184], [5.514, 9.694, 18.957], [4.312, 6.266, 22.555], [8.271, 8.018, 22.186], [1.554, 8.018, 20.796], [3.017, 4.516, 22.186], [7.118, 2.77, 22.613], [6.802, 8.017, 20.798], [5.681, 2.77, 21.086], [7.12, 9.767, 22.613], [6.451, 9.842, 16.895], [2.08, 9.696, 15.248], [5.682, 9.767, 21.087], [8.259, 9.827, 17.829], [5.86, 7.8, 16.93], [0.432, 2.769, 21.083], [0.263, 2.605, 18.869], [8.269, 4.519, 22.186], [1.546, 1.018, 20.796], [1.12, 2.798, 16.958], [0.434, 6.269, 21.086], [2.543, 1.32, 17.46], [4.199, 10.155, 14.806], [4.276, 8.024, 20.605], [4.308, 2.768, 22.554], [6.351, 2.645, 17.756], [3.789, 7.194, 13.151], [8.258, 5.823, 15.899], [6.811, 4.105, 13.901], [9.569, 5.121, 15.55], [2.586, 6.658, 13.842], [8.294, 3.822, 13.505], [5.703, 1.255, 17.155], [10.269, 6.366, 14.307], [6.166, 10.132, 14.98], [8.363, 2.485, 12.673]]}, "structure_after_r2SCAN": {"cell_angstrom": [10.5, 10.5, 28.0], "elements": "O Si O Si O O O Si Si Si Si O O O O O O O Si O O O O O O O O Si Si O O O Si Si Si Si O O O O O Si O Si Si O O Si O O O Si Si Si O O Si O O O O O O O O O O Si Si O O Si O O O O Hf O Hf O Hf O O O O O O O Hf O O O O Hf O Hf Hf Hf Hf Hf O O O O O O O O Hf Hf O O O O O O O O Hf Hf O O Hf O Hf O O Hf O Hf O Hf O O Hf O Hf O Hf Hf O Hf O O Be P O O Be O P O O O O", "tags": "11100011011101111000110011011101001011001111000111100000000100000100000112211211111112122112122122112222121111211122211212222222211211212212112211111111111", "positions_angstrom": [[8.618, 5.142, 12.564], [2.993, 2.896, 13.979], [4.219, 3.987, 14.057], [8.991, 2.382, 6.487], [5.299, 9.043, 7.387], [9.316, 6.219, 5.401], [3.658, 1.442, 13.82], [9.185, 1.612, 11.614], [4.609, 7.704, 7.969], [0.794, 5.705, 10.353], [5.362, 4.643, 13.2], [2.125, 9.514, 9.995], [9.418, 9.768, 7.749], [0.073, 2.42, 11.218], [7.107, 5.338, 9.879], [1.867, 6.843, 9.929], [4.417, 5.027, 9.66], [3.86, 3.095, 8.275], [1.38, 1.75, 6.846], [6.755, 5.609, 5.394], [2.272, 3.377, 12.522], [4.293, 7.854, 9.514], [10.026, 8.776, 5.4], [5.055, 3.831, 6.135], [5.591, 4.068, 11.701], [6.168, 2.894, 9.463], [8.08, 2.36, 7.841], [2.889, 8.09, 10.321], [9.737, 6.369, 12.8], [9.062, 7.682, 12.083], [10.437, 7.407, 7.599], [8.264, 1.557, 10.3], [5.292, 5.45, 6.067], [2.692, 6.386, 6.418], [2.497, 0.534, 9.478], [8.342, 5.941, 9.027], [3.553, 7.991, 11.771], [9.875, 5.596, 9.584], [0.071, 2.704, 6.76], [8.96, 0.892, 5.783], [1.801, 4.223, 9.981], [1.634, 2.795, 11.227], [0.487, 5.74, 11.895], [10.016, 9.007, 11.749], [9.948, 10.167, 6.251], [8.339, 5.241, 7.586], [8.464, 3.611, 5.568], [7.265, 1.751, 9.079], [9.436, 10.56, 11.985], [0.763, 8.804, 12.706], [4.991, 6.245, 12.989], [4.161, 2.634, 6.753], [5.199, 0.071, 7.901], [8.218, 5.172, 5.967], [0.951, 0.298, 6.248], [2.693, 2.35, 6.081], [10.4, 7.28, 5.968], [2.547, 5.174, 7.511], [3.906, 0.121, 8.88], [10.14, 8.813, 10.07], [8.208, 7.57, 8.868], [5.4, 6.366, 7.434], [3.919, 6.022, 5.384], [6.625, 0.3, 8.609], [1.715, 1.569, 8.41], [2.535, 1.569, 10.712], [4.995, 1.237, 6.775], [9.597, 8.398, 8.599], [3.162, 4.442, 8.839], [3.12, 7.67, 7.312], [1.366, 6.71, 5.567], [5.853, 4.334, 10.156], [5.897, 4.644, 17.232], [1.91, 10.159, 22.614], [1.912, 6.662, 22.619], [1.913, 3.067, 15.096], [4.384, 4.98, 18.548], [1.909, 3.159, 22.615], [4.236, 1.188, 18.457], [0.136, 8.682, 16.612], [1.468, 10.381, 17.25], [0.422, 7.012, 18.911], [7.835, 2.657, 18.081], [2.227, 7.132, 16.018], [5.146, 3.074, 18.991], [4.316, 4.912, 20.605], [2.864, 9.825, 18.64], [9.565, 4.917, 20.604], [3.061, 8.41, 22.19], [0.192, 4.927, 16.566], [3.228, 6.774, 18.434], [9.569, 8.409, 20.606], [0.218, 10.22, 18.922], [3.058, 1.41, 22.188], [6.836, 1.412, 20.802], [9.549, 8.49, 18.463], [0.475, 10.16, 21.085], [5.726, 6.661, 21.09], [1.516, 6.164, 17.54], [4.375, 8.435, 18.447], [9.562, 1.416, 20.602], [1.59, 4.912, 20.8], [9.602, 10.164, 22.553], [9.6, 3.164, 22.555], [5.582, 6.636, 18.98], [9.603, 6.661, 22.561], [9.216, 3.891, 14.665], [8.225, 7.112, 18.46], [1.109, 8.16, 14.86], [9.309, 1.53, 18.501], [6.84, 4.913, 20.799], [2.585, 4.402, 17.752], [4.325, 10.072, 16.759], [4.393, 8.434, 13.982], [4.312, 1.411, 20.605], [7.163, 6.661, 22.618], [4.353, 10.162, 22.563], [0.043, 1.352, 16.804], [6.949, 6.442, 17.215], [8.307, 1.412, 22.187], [5.583, 10.134, 18.943], [4.353, 6.659, 22.558], [8.312, 8.41, 22.189], [1.595, 8.411, 20.799], [3.058, 4.909, 22.189], [7.159, 3.163, 22.616], [6.843, 8.41, 20.801], [5.722, 3.162, 21.089], [7.161, 10.16, 22.616], [6.513, 10.262, 16.888], [2.115, 9.862, 15.268], [5.723, 10.16, 21.09], [8.317, 10.165, 17.82], [5.975, 8.217, 16.965], [0.473, 3.162, 21.086], [0.277, 2.952, 18.86], [8.31, 4.912, 22.188], [1.587, 1.411, 20.798], [1.128, 3.108, 16.996], [0.475, 6.662, 21.089], [2.565, 1.64, 17.446], [4.229, 10.294, 14.816], [4.318, 8.417, 20.608], [4.349, 3.161, 22.557], [6.354, 3.016, 17.736], [3.814, 7.306, 13.172], [8.191, 6.036, 15.819], [6.797, 4.186, 13.887], [9.522, 5.336, 15.576], [2.526, 6.72, 13.592], [8.288, 3.946, 13.52], [5.691, 1.648, 17.104], [10.221, 6.553, 14.296], [6.192, 10.412, 14.938], [8.387, 2.604, 12.674]]}, "run_times": ["melt and quench of 2 cells with the learned potential PET-MAD, 64 runs (155 atoms): 3,953 to 5,178 s each on 4 vCPUs (AMD EPYC).", "r²SCAN relaxation, 128 runs (155 atoms): 99 to 904 s each on 16 vCPUs (AMD EPYC, Intel Xeon).", "HSE06 single point, 3 runs (155 atoms): 358 to 512 s each on 16 vCPUs (AMD EPYC)."]}